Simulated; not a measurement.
{"formula": "KH2PO3S", "space_group": "Cm", "property": "elastic stiffness", "method": {"name": "r²SCAN, from the stresses under strains of about 1% with the atoms relaxed, at 0 K", "program": "dft", "known_error": "In our tests of r²SCAN on semiconductors and insulators without moments, the bulk modulus was typically 6% from the measured one (167 crystals), and the shear modulus 4%, mostly too high (57)."}, "notes": ["The constants are the independent ones, in Voigt's notation, with x along a and y in the plane of a and b.", "The first three moduli are a polycrystal's, as Hill's means of Reuss's and Voigt's bounds, and they give the sound speeds and the Debye temperature. The hydrostatic bulk modulus is a single crystal's, in the limit of zero pressure. The minimum conductivity is Cahill's estimate of what vibrations alone would carry in the same solid fully disordered, at high temperature, and isn't the crystal's.", "An elastically stable crystal can still have unstable vibrations.", "The remaining notes are on the crystal's structure and ground state.", "The gap in r²SCAN is typically 20 to 30% too narrow, by our tests."], "values": {"bulk_modulus_GPa": 25.6, "shear_modulus_GPa": 14.9, "young_modulus_GPa": 37.4, "poisson_ratio": 0.26, "elastically_stable": true, "elastic_constants_GPa": {"C11": 37.3, "C12": 26.8, "C13": 13.9, "C22": 59.3, "C23": 8.1, "C33": 42.2, "C44": 11.2, "C55": 15.8, "C66": 23.9, "C15": 1.4, "C25": -3.3, "C35": 3.2, "C46": -1.8}, "density_g_per_cm3": 2.2, "hydrostatic_bulk_modulus_GPa": 25.0, "bulk_modulus_bounds_GPa": [25.0, 26.3], "shear_modulus_bounds_GPa": [13.6, 16.2], "universal_anisotropy_index": 0.99, "bulk_over_shear_modulus": 1.72, "young_moduli_along_x_y_z_GPa": [22.4, 38.8, 36.5], "linear_compressibilities_along_x_y_z_per_TPa": [15.0, 7.5, 17.6], "longitudinal_sound_speed_km_per_s": 4.54, "transverse_sound_speed_km_per_s": 2.6, "mean_sound_speed_km_per_s": 2.89, "debye_temperature_K": 354, "minimum_lattice_thermal_conductivity_W_per_m_K": 0.92}, "structure": {"cell": {"a": 6.51, "b": 6.311, "c": 5.925, "beta": 109.51}, "sites": [["K", "2a", 0, 0, 0], ["H", "4b", 0.1734, 0.1906, 0.5808], ["P", "2a", 0.5003, 0, 0.5001], ["O", "2a", 0.2612, 0, 0.4854], ["O", "4b", 0.1133, 0.305, 0.6627], ["S", "2a", 0.5461, 0, 0.1871]], "relaxed_in": "r²SCAN", "starting_structure": "a measured one from the Crystallography Open Database"}, "ground_state": {"method": "r²SCAN", "program": "dft", "energy_above_hull_meV_per_atom": 0, "magnetic_order": "none"}, "run_times": {"this_property": ["r²SCAN relaxation in a fixed cell for the elastic constants, 9 runs (8 atoms, 192 k-points): from 9 s (6 steps) to 18 s (7 steps) on 16 vCPUs (AMD EPYC), summing to 2.0 min."]}}